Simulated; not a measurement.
{"formula": "In2SnSiP4", "space_group": "Fmm2", "property": "phonon spectrum", "method": {"name": "harmonic phonons by finite displacements in r²SCAN", "program": "The DFT code for the forces and phonopy 4.13 for the interpolation, with our own scripts for the force constants and sums", "known_error": "In our tests on crystals that r²SCAN makes metals without moments, the entropy at 298 K was typically 2% from the measured one and at worst 13% too low (13 crystals), the highest optical frequency at Γ, without any longitudinal shift, typically 4% and at worst 14% (14), and the zone's boundary wasn't tested."}, "notes": ["The force constants are from frozen waves at 5 distinct wavevectors, on a superlattice that is at least 12 Å across. The softest waves were calculated again with more k-points.", "The electrons are smeared by 0.15 eV, which weakens any anomaly that comes from the Fermi surface.", "The sums over the modes are given whether or not the crystal survives to each temperature, and leave out anharmonicity, thermal expansion and the electrons' part.", "The k-points can move a metal's low modes far: in our tests a denser mesh raised one by half in one metal, and made a large imaginary one real in another.", "An instability that the Fermi surface causes between the calculated wavevectors could be missed, as could a weak one to a uniform strain.", "The Debye temperature is that of a Debye spectrum with the same mean frequency, and can lie far from the usual one, which rests on the sound waves.", "The dispersion's lines are in the reciprocal axes of the conventional cell, and run from Γ up to the wave that doubles the primitive cell. A point with * is interpolated, which is least sure for the lowest branches, and can make a real mode imaginary.", "Wavevectors q are in the reciprocal axes of the conventional cell.", "The values leave out spin–orbit coupling.", "The remaining notes are on the crystal's structure and ground state.", "r²SCAN puts grey tin, the reference for Sn, about 0.1 eV per atom too far below white tin, the metal (against the real difference in Mehl et al., arXiv:2010.07168). So a metal's formation energy can be about 0.1 eV too high for each Sn atom, as our fit to measured intermetallics also finds, with a wide scatter. That changes its energy above the hull only where elemental Sn is a competing phase."], "caution": "Some of these results are doubtful; see the notes after them.", "structure": {"cell": {"a": 7.912, "b": 9.276, "c": 10.29}, "sites": [["In", "8b", 0.25, 0.25, 0], ["Sn", "4a", 0, 0, 0.2132], ["Si", "4a", 0, 0, 0.7509], ["P", "8c", 0, 0.2145, 0.6532], ["P", "8d", 0.235, 0, 0.8783]], "relaxed_in": "r²SCAN", "starting_structure": "a calculated one from the Alexandria database"}, "values": {"has_imaginary_modes": null, "highest_frequency_cm-1": 490, "optical_frequencies_at_gamma_cm-1": [57, 77, 82, 98, 106, 107, 175, 183, 210, 243, 249, 261, 272, 284, 300, 311, 337, 358, 442, 448, 483], "frequencies_at_zone_boundary_cm-1": {"q = (1, 0, 0)": [9, 47, 57, 59, 71, 86, 86, 109, 129, 173, 201, 207, 243, 254, 258, 279, 288, 310, 315, 334, 366, 444, 451, 486], "q = (0, 1, 0)": [42, 59, 68, 69, 73, 77, 84, 93, 131, 171, 190, 208, 236, 248, 248, 281, 286, 307, 323, 329, 363, 446, 447, 482], "q = (0, 0, 1)": [52, 60, 63, 64, 67, 84, 91, 93, 108, 176, 193, 205, 254, 256, 259, 277, 288, 308, 310, 327, 371, 446, 453, 484], "q = (1/2, 1/2, 1/2)": [53, 59, 63, 68, 77, 85, 100, 107, 120, 178, 199, 204, 244, 252, 259, 274, 280, 304, 324, 332, 362, 435, 452, 490]}, "dispersion_cm-1": {"(ζ, 0, 0)": {"ζ = 0": [0, 0, 0, 57, 77, 82, 98, 106, 107, 175, 183, 210, 243, 249, 261, 272, 284, 300, 311, 337, 358, 442, 448, 483], "ζ = 1/4*": [20, 40, 49, 62, 71, 86, 92, 102, 114, 175, 191, 207, 245, 253, 256, 272, 281, 299, 317, 337, 359, 441, 449, 484], "ζ = 1/2*": [47, 54, 59, 64, 85, 86, 90, 97, 121, 174, 203, 204, 248, 249, 260, 275, 278, 298, 327, 333, 361, 441, 451, 486], "ζ = 3/4*": [31, 48, 67, 67, 72, 83, 91, 103, 126, 174, 204, 206, 244, 252, 259, 278, 283, 302, 324, 333, 365, 444, 449, 487], "ζ = 1": [9, 47, 57, 59, 71, 86, 86, 109, 129, 173, 201, 207, 243, 254, 258, 279, 288, 310, 315, 334, 366, 444, 451, 486]}, "(0, ζ, 0)": {"ζ = 0": [0, 0, 0, 57, 77, 82, 98, 106, 107, 175, 183, 210, 243, 249, 261, 272, 284, 300, 311, 337, 358, 442, 448, 483], "ζ = 1/4*": [21, 30, 43, 55, 76, 82, 96, 103, 106, 177, 182, 212, 244, 248, 259, 274, 283, 304, 310, 336, 356, 443, 445, 485], "ζ = 1/2*": [38, 53, 55, 74, 77, 80, 91, 92, 108, 180, 183, 214, 244, 247, 253, 280, 281, 308, 313, 334, 355, 442, 444, 487], "ζ = 3/4*": [42, 58, 69, 69, 74, 82, 83, 94, 121, 174, 188, 210, 239, 247, 250, 280, 284, 308, 321, 331, 359, 444, 445, 484], "ζ = 1": [42, 59, 68, 69, 73, 77, 84, 93, 131, 171, 190, 208, 236, 248, 248, 281, 286, 307, 323, 329, 363, 446, 447, 482]}, "(0, 0, ζ)": {"ζ = 0": [0, 0, 0, 57, 77, 82, 98, 106, 107, 175, 183, 210, 243, 249, 261, 272, 284, 300, 311, 337, 358, 442, 448, 483], "ζ = 1/4*": [19, 23, 32, 57, 75, 81, 98, 101, 105, 178, 188, 207, 245, 250, 260, 272, 284, 301, 311, 335, 361, 443, 448, 483], "ζ = 1/2*": [37, 44, 58, 61, 71, 76, 95, 98, 100, 185, 197, 197, 251, 251, 258, 274, 285, 304, 311, 332, 365, 444, 450, 483], "ζ = 3/4*": [49, 59, 59, 67, 68, 80, 92, 96, 102, 183, 191, 203, 253, 256, 257, 276, 287, 307, 311, 329, 369, 445, 452, 484], "ζ = 1": [52, 60, 63, 64, 67, 84, 91, 93, 108, 176, 193, 205, 254, 256, 259, 277, 288, 308, 310, 327, 371, 446, 453, 484]}}, "density_of_states": {"bin_width_cm-1": 25, "percent_of_modes": [0, 3, 15, 12, 6, 1, 0, 8, 5, 5, 8, 8, 8, 5, 4, 0, 0, 6, 2, 4]}, "mean_frequency_cm-1": 220, "mean_frequency_by_element_cm-1": {"In": 110, "Sn": 100, "Si": 340, "P": 275}, "debye_temperature_of_the_mean_frequency_K": 422, "widest_gap_cm-1": 64, "branch_groups": [{"branches": 9, "range_cm-1": [0, 134], "kinetic_energy_percent": {"In": 55, "Sn": 28, "P": 14}}, {"branches": 3, "range_cm-1": [171, 214], "kinetic_energy_percent": {"P": 52, "Si": 28, "In": 12}}, {"branches": 3, "range_cm-1": [235, 263], "kinetic_energy_percent": {"P": 83}}, {"branches": 2, "range_cm-1": [272, 288], "kinetic_energy_percent": {"P": 90}}, {"branches": 3, "range_cm-1": [298, 337], "kinetic_energy_percent": {"P": 88}}, {"branches": 1, "range_cm-1": [355, 371], "kinetic_energy_percent": {"P": 95}}, {"branches": 2, "range_cm-1": [435, 453], "kinetic_energy_percent": {"Si": 54, "P": 46}}, {"branches": 1, "range_cm-1": [482, 490], "kinetic_energy_percent": {"Si": 60, "P": 40}}], "zero_point_energy_meV_per_atom": 40.9, "vibrational_free_energy_meV_per_atom": {"50 K": 40, "100 K": 36, "200 K": 19, "298 K": -8, "600 K": -133, "1000 K": -356}, "vibrational_entropy_J_per_K_mol_atoms": {"50 K": 4.2, "100 K": 10.9, "200 K": 22.3, "298 K": 30.7, "600 K": 47.0, "1000 K": 59.5}, "isochoric_heat_capacity_J_per_K_mol_atoms": {"50 K": 6.8, "100 K": 12.9, "200 K": 19.7, "298 K": 22.2, "600 K": 24.2, "1000 K": 24.7}, "isochoric_specific_heat_at_298_K_J_per_g_K": 0.355, "mean_on_site_force_constant_N_per_m": {"In": 119, "Sn": 95, "Si": 225, "P": 157}, "rms_displacement_along_one_axis_at_298_K_Å": null, "rms_displacement_along_one_axis_at_0_K_Å": null, "rms_displacement_by_axis_at_298_K_Å": null}, "ground_state": {"method": "r²SCAN", "program": "dft", "energy_above_hull_meV_per_atom": 93, "magnetic_order": "none"}, "notes_on_the_results": {"notes": ["The zone's boundary is listed only where a wave doubles the cell. The softest mode there has 65% of its kinetic energy on In, 22% on P and 10% on Sn, and moves the atoms mostly along c.", "A mode at Γ or on the zone's boundary is too soft, beside the calculation's noise, to be sure of its frequency or that it's real, so the displacements are unsettled and may be far off, and the sums at 50 to 200 K are less sure than the rest."]}, "run_times": {"this_property": ["r²SCAN single point (8 atoms, 8×8×8 k-mesh): 36 s on 4 vCPUs (Intel Xeon).", "r²SCAN single point, 71 runs: from 9 s (8 atoms, 8×8×8 k-mesh) to 68 s (16 atoms, 512 k-points) on 16 vCPUs, summing to 36 min.", "phonopy, phonon spectrum and thermal properties from given force constants (8 atoms): 2 s on 4 vCPUs (Intel Xeon).", "phonopy, phonon density of states from given force constants (8 atoms): 2 s on 4 vCPUs (Intel Xeon).", "phonopy, phonon dispersion from given force constants (8 atoms): 2 s on 4 vCPUs (Intel Xeon).", "Together these used 9.6 vCPU-hours."]}}